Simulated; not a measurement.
{"property": "hyperfine couplings of a paramagnetic defect, as ESR and ENDOR would see them", "host": "α-quartz SiO₂", "formula": "SiO2", "defect": "N on a site of O next to an interstitial Na", "symbol": "N_O–Na_i", "charge": -1, "spin_S": "1/2", "method": "Every coupling is calculated by DFT, and not measured, in the plane-wave PAW program VASP 6.6.1 (a patched build), with the tensors as in Szász, Hornos, Marsman and Gali (Phys. Rev. B 88, 075202). Each is under its method's name: the screened hybrid HSE06; DD-PBE0, an unscreened hybrid with a share of 1/ε∞ = 0.417 of exact exchange (with ε∞ from r²SCAN in our DFT code); the meta-GGA r²SCAN; or the GGA PBEsol. With less exact exchange a trapped carrier tends to spread further. The cell has 144 sites, on r²SCAN's lattice from our DFT code, with the Γ point alone, a cutoff of 400 eV and the PAW files N, Na_pv, O and Si_GW. The starting structure and the spin came from an earlier search over sites, shapes and spins, in r²SCAN and HSE06 in our DFT code. HSE06 relaxed it at that spin, aiming at forces under 0.05 eV/Å. Each method was then made self-consistent at that one structure and spin, from HSE06's orbitals. The contact term includes VASP's perturbative term for the core's polarisation at N and O, which VASP finds with a GGA's potential in every method. It leaves out the frozen core's polarisation at Na and Si. The calculation is scalar-relativistic, with no spin–orbit coupling, and so has no g shift and no orbital term. It has no vibrations either. Nuclear spins, moments and abundances are from EasySpin's table, after Stone (IAEA INDC(NDS)-0658 and 0650).", "lab_check": "For nuclei other than transition-metal guests' own, the method passed its check against 73 measured couplings of 45 centres: HSE06's median error in a coupling's size was 7%, with 65 within 30%. DD-PBE0's was 7%, r²SCAN's 10% and PBEsol's 19%. HSE06's median error in 16 measured quadrupole couplings' sizes was 8%, and 58 of 71 centres had the point group of their source's model. Signs weren't checked, and many of the measured values were read from abstracts or from others' tables. Another 8 measured centres have no finished calculation.", "known_error": "In tests in HSE06 on a few centres, the largest coupling of the atom with the most spin changed by up to 7% in a cell twice as large (5 centres, in SiC, AlN, Si₃N₄ and HfO₂), by up to 3% with a higher cutoff and finer grids (9 centres), and by under 1% when relaxed further (10). In the first two of those tests, weaker couplings changed by up to 11% and 6%. All of those were at the Γ point. For five more centres in smaller cells of InGaZnO₄, In₂O₃ and ZnO, three of them at a mean-value point, the higher cutoff and finer grids changed none by over 4%. In narrower gaps the spin reaches further, and the errors are larger: for Se⁺ in Si, in PBEsol, 512 sites on a mesh changed the nearest Si's coupling by about 20%, and a weaker one by over a factor of two. Each PAW file was tested on a few small radicals or free ions, against all-electron X2C in PySCF in the same functional, with the coupling's operator by our own code. Each isotope below has VASP's error in a for the worst test with s-like spin, and for the worst with pure p or d spin, whose a comes from polarisation alone, where there was such a test. Those errors are percentages of the all-electron HSE06 value, and a positive one lies on the side away from zero. With p or d spin, much of r²SCAN's and PBEsol's difference from HSE06 in a is this error in the core's treatment, so b and the atoms' spins compare the functionals more fairly. The field gradients weren't tested in that way. Quadrupole couplings of B, Zn, Ga, Ge and In may be somewhat off. Searching 61 defects again, with three times the random moves, found a lower state at 7 of their 183 stable charges (4%).", "definitions": "Couplings are for H = S·A·I, with the state's whole spin S, and include the sign of the isotope's magnetic moment. The isotropic part a is the contact term. The axial part b is half of the dipolar principal value of largest size, so an axial tensor has a + 2b along its axis and a − b across it. At g = 2, 28.0 MHz splits a line by 1 mT. Vzz is the electric field gradient's principal value of largest size, and η is |Vxx − Vyy|/|Vzz|. In the methods other than HSE06, b and Vzz are from the principal values whose axes lie nearest to HSE06's. An atom's spin is the net spin, in electrons, of all the space that is nearer to it than to any other atom, so a vacancy's is shared among its neighbours. The parts by angular momentum are those within its PAW sphere, which misses much of a diffuse orbital and can take in some of a neighbour's. Places are in Å from the defect's middle. They and the axes are in the Cartesian frame of the primitive cell below. A small v is a vacancy.", "notes": ["In the search this charge was never the lowest, at any Fermi level in the gap, so it would be seen only out of equilibrium, as after light or irradiation."], "structure_in_HSE06": {"in_words": "One Na lies between the sites, with 4 O at 2.25 to 2.81 Å, 1 N at 2.28 Å and 3 Si at 2.76 to 2.80 Å. One N lies on a 2-fold site of O, with 2 Si at 1.62 to 1.63 Å and 1 Na at 2.28 Å. Those two atoms are 2.28 Å apart.", "atoms_as_element_x_y_z_spin": ["Na -0.24 -0.84 -0.73 0.13", "N 0.24 0.84 0.73 0.00", "Si 1.27 1.44 -0.37 0.00", "Si -1.22 1.09 1.39 0.00", "O 1.49 0.31 -1.58 0.01", "Si -2.63 -0.98 -2.20 0.46"]}, "spin_on_all_atoms_by_element": {"HSE06": {"N": 0.0, "Na": 0.12, "O": 0.4, "Si": 0.47}, "DD-PBE0": {"N": 0.0, "Na": 0.13, "O": 0.39, "Si": 0.48}, "r²SCAN": {"N": 0.0, "Na": 0.12, "O": 0.4, "Si": 0.47}, "PBEsol": {"N": 0.0, "Na": 0.12, "O": 0.43, "Si": 0.44}}, "isotopes": {"²³Na": {"I": "3/2", "γ/2π_MHz/T": 11.269, "Q_barn": 0.104, "natural_abundance_percent": 100.0, "tests_on_radicals": {"with s-like spin": {"all_electron_a_in_HSE06_MHz": 877, "VASP's_error_percent": {"HSE06": -3, "r²SCAN": -13, "PBEsol": -3}}}}, "¹⁴N": {"I": "1", "γ/2π_MHz/T": 3.078, "Q_barn": 0.02044, "natural_abundance_percent": 99.632, "tests_on_radicals": {"with s-like spin": {"all_electron_a_in_HSE06_MHz": 127, "VASP's_error_percent": {"HSE06": 2, "r²SCAN": 13, "PBEsol": 5}}, "with pure p spin": {"all_electron_a_in_HSE06_MHz": 26.2, "VASP's_error_percent": {"HSE06": 6, "r²SCAN": 67, "PBEsol": 22}}, "VASP's_error_in_b_in_HSE06_percent": 3}}, "²⁹Si": {"I": "1/2", "γ/2π_MHz/T": -8.465, "natural_abundance_percent": 4.6832, "tests_on_radicals": {"with s-like spin": {"all_electron_a_in_HSE06_MHz": -416, "VASP's_error_percent": {"HSE06": 1, "r²SCAN": -5, "PBEsol": 2}}, "with pure p spin": {"all_electron_a_in_HSE06_MHz": -145, "VASP's_error_percent": {"HSE06": 3, "r²SCAN": -15, "PBEsol": 8}}, "VASP's_error_in_b_in_HSE06_percent": -1}}, "¹⁷O": {"I": "5/2", "γ/2π_MHz/T": -5.774, "Q_barn": -0.0256, "natural_abundance_percent": 0.038, "tests_on_radicals": {"with s-like spin": {"all_electron_a_in_HSE06_MHz": -275, "VASP's_error_percent": {"HSE06": 3, "r²SCAN": 15, "PBEsol": 6}}, "with pure p spin": {"all_electron_a_in_HSE06_MHz": -58.8, "VASP's_error_percent": {"HSE06": 5, "r²SCAN": 69, "PBEsol": 19}}, "VASP's_error_in_b_in_HSE06_percent": 2}}}, "about_the_shells": "No symmetry was imposed on the runs. The approximate point group has those of the crystal's operations that keep the nearby atoms within 0.07 Å (0.2 Å in a flexible network, if its bonds match), and the main spins and their couplings within 15%, in HSE06 or on a mesh if one was run. Spins and tensors are averaged over it, since the supercell and its k-point often have less symmetry than the defect. Where they split like nuclei by more than that, the group found is too low. A shell is the nuclei of one element that lie about as far from the defect's middle and whose principal values match within about 5% of the largest, by symmetry or by chance. Its values are their mean, and its place, neighbours and axis are those of one of them. Only the defect's own atoms, those with the most spin and the most strongly coupled are given, and none that lies nearly as close to the defect's image in the next cell. The values are for one frozen structure, whose spin can be gathered on fewer atoms than ESR finds. A real centre that hops or tunnels between like distortions shows their average, and one on another of the host's sites may differ.", "approximate_point_group": "C1", "shells": [{"nucleus": "²³Na", "count": 1, "role": "the defect's own", "place_Å": "-0.24 -0.84 -0.73", "from_the_nearest_atom_with_the_most_spin_Å": 2.8, "neighbours": "3 O at 2.25 to 2.27 Å and 1 N at 2.28 Å", "spin_on_each_atom": {"HSE06": 0.125, "DD-PBE0": 0.128, "r²SCAN": 0.122, "PBEsol": 0.12}, "spin_in_its_sphere_in_HSE06": {"s": 0.014, "p": 0.009}, "isotropic_a_MHz": {"HSE06": 103, "DD-PBE0": 99.8, "r²SCAN": 97.2, "PBEsol": 111}, "axial_b_MHz": {"HSE06": 8.05, "DD-PBE0": 8.32, "r²SCAN": 8.1, "PBEsol": 7.04}, "principal_values_in_HSE06_MHz": [119, 95.4, 95.3], "axis_of_b_in_HSE06": "0.60 -0.14 0.79", "quadrupole_coupling_eQVzz/h_MHz": {"HSE06": -4.72, "DD-PBE0": -4.68, "r²SCAN": -4.58, "PBEsol": -4.39}, "η_in_HSE06": 0.61}, {"nucleus": "¹⁴N", "count": 1, "role": "the defect's own", "place_Å": "0.24 0.84 0.73", "from_the_nearest_atom_with_the_most_spin_Å": 4.49, "neighbours": "2 Si at 1.62 to 1.63 Å and 1 Na at 2.28 Å", "spin_on_each_atom": {"HSE06": 0.003, "DD-PBE0": 0.003, "r²SCAN": 0.003, "PBEsol": 0.004}, "spin_in_its_sphere_in_HSE06": {"p": 0.002}, "isotropic_a_MHz": {"HSE06": 0.88, "DD-PBE0": 0.72, "r²SCAN": 1.06, "PBEsol": 1.58}, "core's_part_of_a_in_HSE06_MHz": -0.13, "axial_b_MHz": {"HSE06": 0.23, "DD-PBE0": 0.23, "r²SCAN": 0.23, "PBEsol": 0.21}, "principal_values_in_HSE06_MHz": [1.34, 0.65, 0.64], "axis_of_b_in_HSE06": "0.49 0.45 0.75", "quadrupole_coupling_eQVzz/h_MHz": {"HSE06": 1.29, "DD-PBE0": 1.32, "r²SCAN": 1.19, "PBEsol": 1.18}, "η_in_HSE06": 0.15}, {"nucleus": "²⁹Si", "count": 1, "role": "the one with the most spin in HSE06", "place_Å": "-2.63 -0.98 -2.20", "neighbours": "4 O at 1.66 to 1.76 Å", "spin_on_each_atom": {"HSE06": 0.457, "DD-PBE0": 0.47, "r²SCAN": 0.451, "PBEsol": 0.41}, "spin_in_its_sphere_in_HSE06": {"s": 0.087, "p": 0.101, "d": 0.026}, "isotropic_a_MHz": {"HSE06": -824, "DD-PBE0": -842, "r²SCAN": -814, "PBEsol": -750}, "axial_b_MHz": {"HSE06": -37.5, "DD-PBE0": -39.5, "r²SCAN": -37.0, "PBEsol": -32.1}, "principal_values_in_HSE06_MHz": [-899, -790, -782], "axis_of_b_in_HSE06": "0.99 0.05 0.12"}, {"nucleus": "¹⁷O", "count": 1, "place_Å": "-2.26 -1.88 -0.73", "from_the_nearest_atom_with_the_most_spin_Å": 1.76, "neighbours": "2 Si at 1.59 to 1.76 Å and 1 Na at 2.27 Å", "spin_on_each_atom": {"HSE06": 0.12, "DD-PBE0": 0.121, "r²SCAN": 0.118, "PBEsol": 0.115}, "spin_in_its_sphere_in_HSE06": {"s": 0.018, "p": 0.072}, "isotropic_a_MHz": {"HSE06": -169, "DD-PBE0": -172, "r²SCAN": -172, "PBEsol": -162}, "core's_part_of_a_in_HSE06_MHz": 10.2, "axial_b_MHz": {"HSE06": -16.1, "DD-PBE0": -16.5, "r²SCAN": -16.1, "PBEsol": -14.7}, "principal_values_in_HSE06_MHz": [-202, -154, -152], "axis_of_b_in_HSE06": "-0.48 -0.44 0.76", "quadrupole_coupling_eQVzz/h_MHz": {"HSE06": -4.8, "DD-PBE0": -4.87, "r²SCAN": -4.6, "PBEsol": -4.6}, "η_in_HSE06": 0.35}, {"nucleus": "¹⁷O", "count": 1, "place_Å": "-2.23 -0.24 -3.69", "from_the_nearest_atom_with_the_most_spin_Å": 1.71, "neighbours": "2 Si at 1.59 to 1.71 Å", "spin_on_each_atom": {"HSE06": 0.139, "DD-PBE0": 0.14, "r²SCAN": 0.138, "PBEsol": 0.133}, "spin_in_its_sphere_in_HSE06": {"s": 0.015, "p": 0.081}, "isotropic_a_MHz": {"HSE06": -136, "DD-PBE0": -139, "r²SCAN": -140, "PBEsol": -129}, "core's_part_of_a_in_HSE06_MHz": 12.7, "axial_b_MHz": {"HSE06": -18.3, "DD-PBE0": -18.6, "r²SCAN": -18.6, "PBEsol": -16.7}, "principal_values_in_HSE06_MHz": [-172, -118, -116], "axis_of_b_in_HSE06": "0.49 -0.32 0.81", "quadrupole_coupling_eQVzz/h_MHz": {"HSE06": -4.54, "DD-PBE0": -4.64, "r²SCAN": -4.29, "PBEsol": -4.27}, "η_in_HSE06": 0.47}, {"nucleus": "¹⁷O", "count": 1, "place_Å": "-3.64 0.15 -1.52", "from_the_nearest_atom_with_the_most_spin_Å": 1.66, "neighbours": "2 Si at 1.60 to 1.66 Å", "spin_on_each_atom": {"HSE06": 0.032, "DD-PBE0": 0.031, "r²SCAN": 0.031, "PBEsol": 0.033}, "spin_in_its_sphere_in_HSE06": {"s": 0.003, "p": 0.017}, "isotropic_a_MHz": {"HSE06": -30.8, "DD-PBE0": -29.6, "r²SCAN": -32.8, "PBEsol": -33.8}, "core's_part_of_a_in_HSE06_MHz": 2.64, "axial_b_MHz": {"HSE06": -4.15, "DD-PBE0": -4.23, "r²SCAN": -4.16, "PBEsol": -3.87}, "principal_values_in_HSE06_MHz": [-39.1, -26.8, -26.5], "axis_of_b_in_HSE06": "0.98 -0.17 -0.10", "quadrupole_coupling_eQVzz/h_MHz": {"HSE06": -5.42, "DD-PBE0": -5.51, "r²SCAN": -5.15, "PBEsol": -5.15}, "η_in_HSE06": 0.42}, {"nucleus": "¹⁷O", "count": 1, "place_Å": "-3.66 -2.12 -2.83", "from_the_nearest_atom_with_the_most_spin_Å": 1.66, "neighbours": "2 Si at 1.59 to 1.66 Å", "spin_on_each_atom": {"HSE06": 0.014, "DD-PBE0": 0.013, "r²SCAN": 0.014, "PBEsol": 0.016}, "spin_in_its_sphere_in_HSE06": {"s": 0.002, "p": 0.007}, "isotropic_a_MHz": {"HSE06": -15.9, "DD-PBE0": -14.2, "r²SCAN": -16.9, "PBEsol": -20.0}, "core's_part_of_a_in_HSE06_MHz": 1.03, "axial_b_MHz": {"HSE06": -1.94, "DD-PBE0": -1.94, "r²SCAN": -1.96, "PBEsol": -1.87}, "principal_values_in_HSE06_MHz": [-19.8, -14.1, -13.9], "axis_of_b_in_HSE06": "0.97 0.22 0.12", "quadrupole_coupling_eQVzz/h_MHz": {"HSE06": -5.37, "DD-PBE0": -5.45, "r²SCAN": -5.13, "PBEsol": -5.11}, "η_in_HSE06": 0.45}, {"nucleus": "¹⁷O", "count": 1, "place_Å": "1.27 -2.00 -2.79", "from_the_nearest_atom_with_the_most_spin_Å": 4.08, "neighbours": "2 Si at 1.63 Å", "spin_on_each_atom": {"HSE06": 0.019, "DD-PBE0": 0.018, "r²SCAN": 0.019, "PBEsol": 0.021}, "spin_in_its_sphere_in_HSE06": {"s": 0.001, "p": 0.003}, "isotropic_a_MHz": {"HSE06": -11.1, "DD-PBE0": -9.66, "r²SCAN": -13.8, "PBEsol": -16.2}, "core's_part_of_a_in_HSE06_MHz": 0.28, "axial_b_MHz": {"HSE06": -0.79, "DD-PBE0": -0.81, "r²SCAN": -0.85, "PBEsol": -0.61}, "principal_values_in_HSE06_MHz": [-12.7, -10.3, -10.3], "axis_of_b_in_HSE06": "0.93 -0.27 -0.23", "quadrupole_coupling_eQVzz/h_MHz": {"HSE06": -5.41, "DD-PBE0": -5.5, "r²SCAN": -5.17, "PBEsol": -5.13}, "η_in_HSE06": 0.31}], "agreement_between_methods": {"about": "Each is against HSE06. The overlap is 1 − Σ|s − s′|/Σ(|s| + |s′|) over all atoms, and is 1 where their spins are the same. The counts and the mean are over the shells above that have a principal value of 5 MHz or more in HSE06, and the mean is of the changes' sizes, in the principal value whose axis lies nearest to that of HSE06's largest.", "DD-PBE0": {"overlap_of_the_atoms'_spins": 0.98, "shells_with_the_same_sign_of_a": "7 of 7", "same_strongest_shell": true, "mean_change_in_the_largest_principal_value_percent": 5}, "r²SCAN": {"overlap_of_the_atoms'_spins": 0.99, "shells_with_the_same_sign_of_a": "7 of 7", "same_strongest_shell": true, "mean_change_in_the_largest_principal_value_percent": 6}, "PBEsol": {"overlap_of_the_atoms'_spins": 0.94, "shells_with_the_same_sign_of_a": "7 of 7", "same_strongest_shell": true, "mean_change_in_the_largest_principal_value_percent": 13}}, "host_crystal": {"space_group": "P3_221", "primitive_cell_Å": ["4.9192 0.0000 0.0000", "-2.4596 4.2602 0.0000", "0.0000 0.0000 5.4160"], "supercell_matrix": [[-2, 1, 0], [-2, -3, 0], [2, 1, 2]], "nearest_image_Å": 13}, "run_times": ["a rough start in PBEsol or PBEsol+U, an HSE06 relaxation, and the couplings in HSE06 and then in the three other methods, in VASP (145 atoms): 5,345 s on 16 vCPUs (AMD EPYC)."]}